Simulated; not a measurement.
{"formula": "Tl3USe3", "space_group": "P2_1/m", "property": "plasma frequency and Fermi velocity", "method": {"name": "r²SCAN+rVV10", "program": "The DFT code and BoltzTraP2 26.3.1", "known_error": "In our tests on 28 metals, its plasma frequencies missed the measured ones by 13% in the median and were mostly too high, most of all in the magnets Fe and FeSn, at 1.7 and 2.6 times the measured."}, "notes": ["BoltzTraP2 interpolated the bands from 350 irreducible k-points. The sums over the Fermi surface are at 300 K, without spin–orbit coupling. The plasma frequency is Drude's, unscreened. All electrons are taken to have one mean free path λ, which isn't calculated. Correlations that make electrons heavier are left out.", "In reality an actinide's 5f bands are much changed by spin–orbit coupling and by correlation, which are left out, so these figures are only a rough guide wherever those bands reach the Fermi level.", "These are the figures of the magnetic order that is given, and can change much with that order.", "The remaining notes are on the crystal's structure and ground state.", "A partly filled 5f shell has several states in r²SCAN, and a calculation can end in one that is up to 0.1 eV per atom above the lowest, with another gap and another ranking of the magnetic orders.", "The ground state's moments on uranium are the spins alone, without the orbital moments that spin–orbit coupling brings. The real moments on uranium, and their order, may be quite different, or they may vanish.", "r²SCAN puts the filled 5f levels of uranium too high and the empty ones too low, which can close a gap, and then makes its magnetic order unreliable.", "r²SCAN+rVV10 can give a metal moments that are too large, or that the real one lacks, and can choose the wrong order."], "caution": "The crystal's structure or ground state is in some doubt; see the notes after the results.", "values": {"plasma_frequency_eV": 1.55, "rms_fermi_velocity_1e5_m_per_s": 3.7, "resistivity_times_mean_free_path_1e-16_ohm_m2": 80.7, "lowest_plasma_frequency_eV": 0.99, "highest_plasma_frequency_eV": 2.2, "resistivity_times_mean_free_path_along_best_axis_1e-16_ohm_m2": 41.5, "resistivity_times_mean_free_path_along_worst_axis_1e-16_ohm_m2": 175, "spin_polarisation_of_current_percent": 18}, "structure": {"cell": {"a": 8.822, "b": 4.213, "c": 12.144, "beta": 82.92}, "sites": [["Tl", "2e", 0.1054, 0.25, 0.1548], ["Tl", "2e", 0.1751, 0.25, 0.6404], ["Tl", "2e", 0.6772, 0.25, 0.6122], ["U", "2e", 0.6147, 0.25, 0.1211], ["Se", "2e", 0.1578, 0.25, 0.8959], ["Se", "2e", 0.6141, 0.25, 0.8786], ["Se", "2e", 0.5772, 0.25, 0.3602]], "relaxed_in": "r²SCAN+rVV10", "starting_structure": "a calculated one from the Alexandria database"}, "ground_state": {"method": "r²SCAN+rVV10", "program": "dft", "energy_above_hull_meV_per_atom": 41, "magnetic_order": "ferromagnetic", "kind_of_order_is_decided_in_this_method": false}, "notes_on_the_results": {"notes": ["The plasma frequency is 2.20 eV along b, 1.19 at 2° from [10−1] and 0.99 at 16° from [101], with a root mean square of 1.55.", "The resistivity times λ is 41.5 × 10⁻¹⁶ Ω m² along b, 136 at 2° from [10−1] and 175 at 16° from [101], with a harmonic mean of 80.7.", "The mean plasma frequency is 1.19 eV for the majority spin and 1.00 eV for the minority spin, which add in squares. In these sums the two spins have 0.16 and 0.06 states per eV and atom, with root-mean-square velocities of 3.33 and 4.55 × 10⁵ m/s. With one relaxation time, the current's spin polarisation is 18%, in favour of the majority spin.", "The remaining notes are on the crystal's structure and ground state.", "The crystal's relaxation moved far from the starting structure.", "The magnetic order is undecided, since the lowest states are too close to rank with confidence.", "Spin–orbit coupling takes the ground state's density of states at the Fermi level from 0.24 to 0.31 per eV per atom."]}, "run_times": {"this_property": ["r²SCAN+rVV10 single point with band energies, 5 runs (14 atoms, 216 k-points, spin-polarised): from 4.6 min (bands at 52 k-points) to 7.5 min (bands at 320 k-points) on 16 vCPUs (Intel Xeon), summing to 31 min.", "BoltzTraP2, band interpolation and Boltzmann transport, 3 runs (14 atoms, 10 bands): from 4 s (52 irreducible k-points) to 5 s (350 irreducible k-points) on 4 vCPUs (AMD EPYC), summing to 13 s.", "Together these used 8.3 vCPU-hours."]}}